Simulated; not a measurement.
{"formula": "Li3DySb2", "space_group": "P-3m1", "property": "point defect", "of": {"defect": "interstitial H"}, "method": {"name": "r²SCAN supercell at one k-point, searched from several starting structures in PBEsol, corrected for its size, and set against HSE06's band edges", "program": "VASP 6.6.1, with our DFT code for the band edges and the permittivity, and pydefect 0.10.1 for the correction", "known_error": "Hydrogen's levels were 0.07 eV from measured ones on average in eight semiconductors; formation energies were 0.5 eV off for Schottky and Frenkel pairs, nearly all in halides, and a like calculation of neutral oxygen vacancies was 0.8 eV off; those tests had no host whose gap r²SCAN closes."}, "notes": ["H₂ is taken as no richer than at 1000 K and 1 bar, and all else is at 0 K.", "The remaining notes are on the crystal's structure and ground state.", "Dy is calculated as trivalent, with its 4f electrons held in the core, so their moment and levels are left out. Its PAW file is pslibrary's, regenerated with an added f projector that was set by agreement with VASP.", "The ground state's values with spin–orbit coupling are our DFT code's without it, plus the changes that VASP finds in r²SCAN, since our DFT code can't add it with our PAW files that hold 4f electrons in the core."], "caution": "Some of these results are doubtful; see the notes after them.", "values": {"host_band_gap_eV": 0.12, "stable_charges": [0, -1], "transition_levels": [{"charges": "0/-1", "above_valence_band_eV": 0.01, "below_conduction_band_eV": 0.12, "kind": "shallow acceptor"}], "formation_energy_with_fermi_level_at_valence_band_top_eV": {"+1": 2.04, "0": 1.5, "-1": 1.51}, "formation_energy_with_fermi_level_in_mid_gap_eV": 1.45, "growth_for_these_energies": {"favours_the_defect": "most", "chemical_potentials_from_elements_at_0_K_eV": {"H": -0.71}, "in_equilibrium_with": ["H₂ gas at 1000 K and 1 bar"]}}, "structure": {"cell": {"a": 4.527, "c": 7.172}, "sites": [["Li", "1a", 0, 0, 0], ["Li", "2d", "1/3", "2/3", 0.1475], ["Dy", "1b", 0, 0, 0.5], ["Sb", "2d", "1/3", "2/3", 0.7479]], "relaxed_in": "r²SCAN", "starting_structure": "a calculated one from the Materials Project"}, "ground_state": {"method": "r²SCAN", "program": "our DFT code", "energy_above_hull_meV_per_atom": 0, "magnetic_order_without_4f_moments": "none"}, "notes_on_the_results": {"notes": ["Charges from +1 to −1 were calculated, in a supercell of 54 atoms whose images lie 10.6 Å apart. There, at one mean-value k-point, away from Γ, VASP relaxed nine defect structures with PBEsol, and then, with r²SCAN, the best at each charge that the defect held. A relaxation stops, often at its first step in the second functional, once it is predicted to gain under 4 meV more in the first or 8 meV in the second, and that gain is counted. One that runs out of steps may have up to 50 meV left. The size correction (after Kumagai and Oba) uses a static permittivity of 24 to 28 by axis, from our DFT code's perturbation theory with r²SCAN. That functional gives this crystal next to no gap, so the permittivity is a rough one, from a coarse k-mesh that avoids the points of high symmetry.", "Aligned by the mean electrostatic potential, HSE06's valence-band top lies 0.13 eV below r²SCAN's, and its conduction-band bottom 0.01 eV below r²SCAN's, whose gap is 0.01 eV with the supercell's settings. Since its bands meet or nearly do, r²SCAN's edges needn't be the same states as HSE06's, so whatever rests on them is rough. Spin–orbit coupling is left out, and may narrow that gap by up to a few tenths of an eV. The 4f electrons of Dy are held in the core, so any band edge, level or trapping that they would bring is left out. Unless it is said below, a deep level stays put while those edges move, so its depth changes by that edge's shift.", "The level (0/−1) is shallow: no deeper state of its hole was found by a search that began in PBEsol, and a hydrogen-like model with a calculated band mass of 0.23 free-electron masses binds it by under 0.01 eV. No positive state was found to be stable in the gap (though the crossing (+1/−1) lies only 0.26 eV inside the valence band).", "At a charge of −1, it has 1 Li at 1.86 Å and 3 Dy at 2.32 to 2.42 Å.", "At a charge of +1 it or the atoms near it can rearrange, but the best such structure that was found misses being stable by 0.53 eV where it comes nearest: it has 1 Sb at 1.84 Å.", "Only its likeliest places were calculated, so a lower one may have been missed. With so narrow a gap in r²SCAN the bands are far from parabolic, so the band mass is rough, and so is a shallow level's depth. Only the nearest neighbours are listed, so longer bonds may be left out.", "The remaining notes are on the crystal's structure and ground state.", "The ground state's bands, in r²SCAN, touch or overlap only slightly, and that functional can close a real gap."]}, "run_times": {"this_property": ["Our DFT code, r²SCAN single point, 2 runs (6 atoms): 6 s (100 k-points) and 8 s (384 k-points) on 4 vCPUs (AMD EPYC).", "Our DFT code, HSE06 single point with band energies (6 atoms, 144 k-points, bands at 1 k-point): 38 s on 16 vCPUs (AMD EPYC).", "Our DFT code, r²SCAN single point with band energies (6 atoms, 196 k-points, bands at 4 k-points): 7 s on 4 vCPUs (AMD EPYC).", "Our DFT code, r²SCAN DFPT permittivity and Born charges with their ground state (6 atoms, 75 k-points): 1.8 min on 4 vCPUs (AMD EPYC).", "Our DFT code, r²SCAN DFPT Γ-point phonons with their ground state (6 atoms, 75 k-points): 4.2 min on 4 vCPUs (AMD EPYC).", "pydefect, finite-size charge corrections, 9 runs: 2 to 3 s each on 4 vCPUs, summing to 22 s.", "Its runs, timed or not, include those on the perfect crystal, and any on an element, but not those behind its hull of competing phases."]}}